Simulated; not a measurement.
{"formula": "CaAg2In2", "space_group": "P4/nmm", "property": "relaxed structure and formation energy", "method": {"name": "r²SCAN", "program": "dft", "known_error": "On alloys and other crystals with few anions or none in our tests, it missed measured formation enthalpies by 0.05 eV per atom and volumes by 1.5% on average. Its competing phases and elements may have used any of our builds. Put on one zero, their energies agreed within 0.13 meV per atom in nine of ten, but about one magnetic run in fifty ended in another state."}, "notes": ["The hull is built from a list of measured and predicted phases of these elements, in the same method. Most of those were relaxed by a learned potential and then loosely by DFT, which in a few left the potential's cell as it was.", "In our tests the cohesive energies of 22 transition metals missed by 0.4 eV per atom on average, and a compound carries its elements' errors in proportion.", "The states at the Fermi level are averaged over about 0.1 eV.", "A label such as Ag1 counts that element's sites, in the structure's order.", "The formation energy is relative to fcc Ca, fcc Ag and tetragonal In.", "Our list of phases has no other structure of this formula, so none was compared."], "values": {"formation_energy_eV_per_atom": -0.277, "energy_above_hull_meV_per_atom": 79, "cohesive_energy_eV_per_atom": 2.8, "band_gap_eV": 0.0, "states_at_fermi_level_per_eV_per_atom": 0.44, "unenhanced_sommerfeld_coefficient_mJ_per_K2_per_mol_of_atoms": 1.04, "density_g_per_cm3": 6.7, "volume_Å3_per_atom": 24.05, "magnetic_order": "none", "dimensions_of_bonding": 3, "is_polar": false, "nearest_neighbours_Å": {"Ag–In": 2.67, "Ca–Ag": 3.42}, "neighbours": {"Ca": "8 Ag (4 at 3.42 and 4 at 3.75 Å) and 8 In (4 at 3.45 and 4 at 3.74 Å)", "Ag1": "4 In at 2.77 Å, 4 Ag at 3.16 Å and 4 Ca at 3.75 Å [distorted cuboctahedron]", "Ag2": "5 In (1 at 2.67 and 4 at 2.81 Å) and 4 Ca at 3.42 Å", "In1": "4 Ag at 2.81 Å, 4 In at 3.16 Å and 4 Ca at 3.74 Å [distorted cuboctahedron]", "In2": "5 Ag (1 at 2.67 and 4 at 2.77 Å) and 4 Ca at 3.45 Å"}, "lowest_mixture_of_other_formulas": [{"formula": "CaIn2", "space_group": "P6_3/mmc", "share_of_atoms": 0.6, "formation_energy_eV_per_atom": -0.594, "structure_is_from": "the Materials Project"}, {"formula": "Ag", "share_of_atoms": 0.4}], "energy_above_that_mixture_meV_per_atom": 79}, "structure": {"origin_choice": 2, "cell": {"a": 4.474, "c": 12.014}, "sites": [["Ca", "2c", 0.25, 0.25, 0.2509], ["Ag", "2a", 0.75, 0.25, 0], ["Ag", "2c", 0.25, 0.25, 0.642], ["In", "2b", 0.75, 0.25, 0.5], ["In", "2c", 0.25, 0.25, 0.8644]], "relaxed_in": "r²SCAN", "before_relaxation": {"source": "a guess, made by putting other elements into a known structure and scaling its cell", "space_group": "P4/nmm", "origin_choice": 2, "cell": {"a": 4.643, "c": 11.571}, "sites": [["Ca", "2c", 0.25, 0.25, 0.2489], ["Ag", "2a", 0.75, 0.25, 0], ["Ag", "2c", 0.25, 0.25, 0.636], ["In", "2b", 0.75, 0.25, 0.5], ["In", "2c", 0.25, 0.25, 0.8724]]}}, "notes_on_the_results": {"notes": ["DFT reaches this structure both by itself and after a learned potential has taken the relaxation's first steps. No distortion of lower symmetry was looked for, except any that an order of spins or orbitals brings, so the crystal may be unstable against one.", "No lower state came from starting with parallel spins."]}, "run_times": {"relaxation_and_ground_state": ["The learned potential PET-MAD, first guess at the structure, which DFT may not use (10 atoms): 15 s on 4 vCPUs (AMD EPYC).", "r²SCAN single point, 6 runs (10 atoms): from 13 s (128 k-points, light settings) to 26 s (384 k-points) on 4 vCPUs (Intel Xeon), summing to 2.1 min.", "r²SCAN relaxation, 3 runs (10 atoms): from 27 s (72 k-points, 4 steps) to 61 s (144 k-points, 9 steps) on 4 vCPUs (Intel Xeon), summing to 2.0 min.", "r²SCAN single point with band energies (10 atoms, 196 k-points, bands at 111 k-points): 24 s on 16 vCPUs (Intel Xeon).", "Together these used 24 vCPU-minutes."]}}